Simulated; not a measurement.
{"defect": "interstitial O", "place": "3.6 Å into the amorphous Al₂O₃ from interface 1, amorphous InGa₃Zn₂O₈ under amorphous Al₂O₃", "stack": "amorphous Al₂O₃ on amorphous InGa₃Zn₂O₈", "series": ["interstitial O beside site 122 in a stack of amorphous Al₂O₃ on amorphous InGaZnO₄, and in stacks made from the same glass, by the channel's share of In among In and Ga"], "model": "The clean cell has 270 atoms and is 11.0 × 11.0 Å in the plane. It repeats 14 Å of amorphous InGa₃Zn₂O₈ and 11 Å of amorphous Al₂O₃, with no vacuum. The periodic stack has 14 Å of amorphous InGa₃Zn₂O₈ and 11 Å of amorphous Al₂O₃, with two abrupt interfaces and no hydrogen. Both glasses were melted and quenched together, with walls to keep their cations from mixing, on the learned potential NEP89, and then annealed on the learned potential PET-MAD, while a restraint kept the layers from polarising along the normal. This one was chosen from 8 that r²SCAN relaxed, by their energies, gaps, built-in fields and odd coordinations. It was quenched as InGaZnO₄, and Ga then replaced half of the In, evenly in depth and on the sites with fewer neighbours. r²SCAN aged it by keeping whichever of 1022 local disturbances lowered it, and relaxed its atoms and its period at a fixed area. The glass rearranged on that replacement, with atoms moving by up to 2.2 Å, so a site may have other neighbours than in the InGaZnO₄ stack. It is one model of many possible local structures.", "method": "Plane-wave PAW DFT in our DFT code, with waves that fade out about a cutoff of 510 eV and end at 561, the one k-point (¼, ¼, ¼) and 0.01 eV of Gaussian smearing. The meta-GGA r²SCAN and the screened hybrid HSE06 each relaxed all the atoms, at a fixed lattice. The learned potential PET-MAD, which knows no charge, relaxed 78 starts near this site and proposed 32 forms. Rough neutral single points, and then the relaxed states' orbitals, suggested which charges could be stable with the Fermi level between about 0.1 and 4.5 eV on HSE06's scale below. No charge past ±4 was tried, nor past ±2 in a cell that differs from the clean one only by an O atom or an added H. r²SCAN relaxed the likeliest forms, and some that were built by rule, with the charge +2, +1, 0, −1 or −2. In each charge that it held, it also relaxed any new form among the lowest two that another learned potential found from those forms and 32 or more distortions. That search had two rounds, whose starts and forms are counted together, repeats included. The second had more and other distortions, and handed up to twice as many forms to r²SCAN. HSE06 relaxed the lowest of them and further starts, with the charge +2, +1, 0, −1 or −2. Each charge's lowest state was then solved again, in every functional, with a free spin and a search for lower electronic states. A charge counts only if it stays at the defect. Its periodic images are removed by this study's own solution of Komsa and Pasquarello's model, with a Gaussian charge and a fitted dipole between layers of calculated permittivity, lined up at the far atoms. As a check, HSE06 relaxed each state again in a cell of twice the area, without that search. A layer's band edges are calculated apart, in the same functional on a k-mesh, and lined up by the potential at its inner atoms. They are the bulk material's, and lack a thin layer's confinement, though a monolayer's are those of the lone sheet. A crystal's have r²SCAN's shift from spin–orbit coupling, which nothing else has, and a glass's lie in the tails of its bands. No energy has vibrations or temperature.", "known_errors": "Against 10 measured levels of dangling bonds at Si and SiC under SiO₂, HSE06 was 0.58 eV off on average (28% of the gap). That failed our check, as it did no better between like cases than predicting no change. On Si its +1/0 levels were on average 0.31 eV too low (28%), and its 0/−1 levels 0.13 eV too high (12%). On SiC those of a C adatom over a second-layer C, which may not be the measured centre, were 2.01 eV too high (62%). Against 46 measured levels of main-group defects in bulk crystals, placed in the middle of such stacks' channels, HSE06 gave a value for 43, and was 0.13 eV off on average (7% of the gap). That missed our marks, but beat predicting no change between like cases. Against 24 measured levels of transition metals placed likewise, HSE06 was 0.18 eV off on average (13% of the gap). That passed our check. Against 9 measured levels in insulators, which are less surely assigned, HSE06 gave a value for 7, and was 0.54 eV off on average (8% of the insulator's calculated gap), mostly too low. That missed our marks, but beat predicting no change between like cases. Against 36 measured valence offsets at insulators, HSE06 was 0.73 eV off on average (36% of their size), mostly too low. That missed our marks, but beat predicting no change between like cases. HSE06's isotropic hyperfine couplings were a median of 22% from 9 measured ones. That missed our marks, but beat predicting no change between like cases. A 4×4 k-mesh moved r²SCAN's formation energies of seven defects by up to 0.03 eV (about 1%) in a stack on Si that is 12 Å wide, and a Si vacancy's by 0.18 eV (about 5%) in one of 11 Å. The search for forms had one round unless the method says two, and it can miss a lower one, above all in a glass. After one round, a harder search put some charge over 0.1 eV lower in r²SCAN in 18 of 70 random defects, by 0.55 eV on average (19% of those formation energies) and up to 1.3. After two, a third round did so in 8 of 50 others, by 0.47 eV on average (23% of those formation energies) and up to 1.0. A state with fewer than two unpaired electrons had our DFT code's light search for lower electronic states, and its standard one lowered none of 180 such states. In 139 defects, VASP's r²SCAN levels on the same structures differed by 0.02 eV on average (0.8% of the first layer's HSE06 gap).", "notes": ["The defect may have further levels in its own layer's wider gap, since a charge whose orbital lies in the bands of amorphous InGa₃Zn₂O₈ can't be kept on it here.", "A level within about 1 eV of an edge of amorphous Al₂O₃ may be that of a carrier which the glass traps by itself, beside the defect.", "In HSE06 the valence band of amorphous Al₂O₃ reaches into the gap of amorphous InGa₃Zn₂O₈, to 0.32 eV, so a level or a Fermi level under that lies in that band."], "conventions": "Edges, levels and orbitals count from each functional's own valence edge of amorphous InGa₃Zn₂O₈, where that layer comes nearest to the defect. A formation energy has the Fermi level there, and exchanges atoms with O₂ molecules. Atoms keep their numbers in the clean stack. The near atoms' places count from the defect's centre, with z across the layers. Each is at its periodic image nearest that, so a bond may cross the cell's edge. An IAO charge is an atom's charge in our DFT code's intrinsic atomic orbitals. A distortion includes any shift of whole layers against each other, which so small a cell can exaggerate.", "band_edges_eV": {"HSE06": {"amorphous InGa₃Zn₂O₈": {"valence": 0.0, "conduction": 2.86}, "amorphous Al₂O₃": {"valence": 0.32, "conduction": 5.76}}, "HISS": {"amorphous InGa₃Zn₂O₈": {"valence": 0.0, "conduction": 3.81}, "amorphous Al₂O₃": {"valence": 0.26, "conduction": 6.77}}, "TASK": {"amorphous InGa₃Zn₂O₈": {"valence": 0.0, "conduction": 2.71}, "amorphous Al₂O₃": {"valence": 0.21, "conduction": 6.33}}, "r²SCAN": {"amorphous InGa₃Zn₂O₈": {"valence": 0.0, "conduction": 1.71}, "amorphous Al₂O₃": {"valence": 0.27, "conduction": 4.64}}}, "lowest held charges as the Fermi level rises through the gap of amorphous InGa₃Zn₂O₈": {"HSE06": ["+1", "0", "−2"], "HISS": ["+1", "0", "−2"], "TASK": ["0", "−1", "−2"], "r²SCAN": ["+1", "0", "−1", "−2"]}, "charge_transition_levels": [{"charges": "+1/0", "eV": {"HSE06": 1.0, "HISS": 1.52, "TASK": -0.18, "r²SCAN": 0.09}, "against amorphous InGa₃Zn₂O₈": {"in the gap": ["HSE06", "HISS", "r²SCAN"], "under the valence edge": ["TASK"]}, "in_HSE06": {"both_charges_can_be_the_lowest": true, "mass_weighted_distortion_angstrom_root_u": 8.4, "note": "The two charges differ in their bonds, so the distortion and any relaxation energy include that rebonding, which may have a barrier.", "from the edges of amorphous InGa₃Zn₂O₈, eV": {"over_valence": 1.0, "under_conduction": 1.87}, "from the edges of amorphous Al₂O₃, eV": {"over_valence": 0.67, "under_conduction": 4.77}, "at the fixed atoms of charge +1": {"vertical_level_eV": 3.14, "relaxation_energy_eV": 2.15}, "eV in a cell of twice the area": 1.03}}, {"charges": "0/−1", "eV": {"HSE06": 2.26, "HISS": 2.86, "TASK": 1.03, "r²SCAN": 1.12}, "against amorphous InGa₃Zn₂O₈": {"in the gap": ["HSE06", "HISS", "TASK", "r²SCAN"]}, "in_HSE06": {"both_charges_can_be_the_lowest": false, "mass_weighted_distortion_angstrom_root_u": 7.8, "note": "The two charges differ in their bonds, so the distortion and any relaxation energy include that rebonding, which may have a barrier.", "from the edges of amorphous InGa₃Zn₂O₈, eV": {"over_valence": 2.26, "under_conduction": 0.6}, "from the edges of amorphous Al₂O₃, eV": {"over_valence": 1.94, "under_conduction": 3.5}, "eV in a cell of twice the area": 2.26}}, {"charges": "0/−2", "eV": {"HSE06": 2.16, "HISS": 2.73, "TASK": 1.19, "r²SCAN": 1.27}, "against amorphous InGa₃Zn₂O₈": {"in the gap": ["HSE06", "HISS", "TASK", "r²SCAN"]}, "in_HSE06": {"both_charges_can_be_the_lowest": true, "mass_weighted_distortion_angstrom_root_u": 14.3, "note": "The two charges differ in their bonds, so the distortion and any relaxation energy include that rebonding, which may have a barrier.", "from the edges of amorphous InGa₃Zn₂O₈, eV": {"over_valence": 2.16, "under_conduction": 0.7}, "from the edges of amorphous Al₂O₃, eV": {"over_valence": 1.84, "under_conduction": 3.6}, "eV in a cell of twice the area": 2.1}}, {"charges": "−1/−2", "eV": {"HSE06": 2.06, "HISS": 2.6, "TASK": 1.34, "r²SCAN": 1.43}, "against amorphous InGa₃Zn₂O₈": {"in the gap": ["HSE06", "HISS", "TASK", "r²SCAN"]}, "in_HSE06": {"both_charges_can_be_the_lowest": false, "mass_weighted_distortion_angstrom_root_u": 10.7, "note": "The two charges differ in their bonds, so the distortion and any relaxation energy include that rebonding, which may have a barrier.", "from the edges of amorphous InGa₃Zn₂O₈, eV": {"over_valence": 2.06, "under_conduction": 0.8}, "from the edges of amorphous Al₂O₃, eV": {"over_valence": 1.73, "under_conduction": 3.7}, "eV in a cell of twice the area": 1.94}}], "U = E(q+1) + E(q−1) − 2E(q), in eV, by q": {"0": {"HSE06": 1.27, "HISS": 1.34, "TASK": 1.21, "r²SCAN": 1.03}, "−1": {"HSE06": -0.21, "HISS": -0.26, "TASK": 0.31, "r²SCAN": 0.31}}, "charge_states": [{"charge": "+1", "formation_energy_eV": {"HSE06": 0.17, "HISS": -0.47, "r²SCAN": 0.95}, "in_HSE06": {"net_spin_moment_mu_B": 1, "atoms": [{"atom": "O271", "bonds_angstrom": {"O115": 1.301, "Al146": 1.825}, "bond_angles_degrees": [108.2], "iao_charge": -0.16}, {"atom": "O115", "bonds_angstrom": {"O271": 1.301, "Al157": 1.991}, "bond_angles_degrees": [110.0], "iao_charge": -0.19, "iao_charge_in_the_clean_stack": -0.89}, {"atom": "Al146", "bonds_angstrom": {"O133": 1.724, "O225": 1.751, "O113": 1.808, "O271": 1.825}, "bond_angles_degrees": [96.4, 101.4, 103.2, 111.4, 114.4, 129.2], "iao_charge": 1.38, "iao_charge_in_the_clean_stack": 1.35}, {"atom": "Al182", "bonds_angstrom": {"O210": 1.769, "O62": 1.796, "O113": 1.816, "O134": 1.892}, "bond_angles_degrees": [83.7, 86.6, 100.6, 112.3, 114.7, 141.4], "iao_charge": 1.35, "iao_charge_in_the_clean_stack": 1.37}, {"atom": "O213", "bonds_angstrom": {"Al167": 1.764, "Al189": 1.847, "Al186": 1.875}, "bond_angles_degrees": [96.8, 116.8, 122.2], "iao_charge": -0.89, "iao_charge_in_the_clean_stack": -0.85}, {"atom": "Al180", "bonds_angstrom": {"O268": 1.81, "O254": 1.843, "O259": 1.87, "O226": 1.888, "O260": 1.956}, "iao_charge": 1.31, "iao_charge_in_the_clean_stack": 1.29}, {"atom": "O230", "bonds_angstrom": {"Al147": 1.755, "Al163": 1.778, "Al157": 1.923}, "bond_angles_degrees": [86.6, 117.6, 146.1], "iao_charge": -0.89, "iao_charge_in_the_clean_stack": -0.91}], "new_bonds_angstrom": {"O115–O271": 1.3, "O134–Al182": 1.89, "Al146–O271": 1.83, "Al157–O230": 1.92}, "broken_bonds_angstrom": {"O115–Al146": 2.55, "O115–Al182": 2.35, "Al146–O213": 2.79, "Al180–O230": 2.56}, "largest_move_of_a_host_atom_angstrom": {"within 5 Å": 0.66, "beyond": 0.33}, "hirshfeld_spins": {"O271": 0.48, "O115": 0.41}, "hyperfine_couplings_MHz": [{"atom": "O271", "isotope": "O-17", "isotropic": -52.3, "principal_values": [-238.6, 39.2, 42.5]}, {"atom": "O115", "isotope": "O-17", "isotropic": -44.6, "principal_values": [-204.1, 33.4, 36.8]}, {"atom": "O213", "isotope": "O-17", "isotropic": -9.5, "principal_values": [-18.5, -5.0, -5.0]}, {"atom": "Al146", "isotope": "Al-27", "isotropic": -16.6, "principal_values": [-18.1, -17.4, -14.2]}], "localised_orbitals": [{"eV": 2.17, "spin": "down", "filling": 0.0, "share_on_the_near_atoms": 0.94, "largest_shares": {"O271": 0.46, "O115": 0.4}}], "included_correction_for_periodic_images_eV": 0.09, "near_atoms_angstrom": {"O271": [-0.7, -0.42, -0.93], "O213": [1.08, -0.21, 0.9], "Al146": [0.86, -0.33, -1.88], "Al167": [0.2, 0.94, 1.9], "O115": [-1.42, -1.38, -1.42], "O220": [0.09, 2.47, 0.94], "O133": [2.38, 0.34, -1.42], "Al189": [1.49, -1.91, 1.49], "Al186": [2.82, 0.27, 0.39], "O270": [-2.55, -0.91, 0.97], "O196": [-0.28, -2.49, 1.56], "O122": [-1.31, 2.07, -1.68], "O234": [-1.32, 0.68, 2.68], "Al183": [-1.33, 2.83, -0.06], "O113": [0.91, -2.07, -2.34], "O225": [0.38, 0.68, -3.23], "Al157": [-3.24, -1.35, -0.61], "Al182": [-0.37, -3.35, -2.18], "O210": [-0.39, -4.18, -0.61], "O260": [-3.72, -1.81, -2.45], "O254": [3.72, -2.46, -2.23], "O62": [-1.99, -3.8, -2.81], "Al163": [4.63, -2.37, 0.69], "O230": [-5.12, -1.63, -0.34], "Al147": [-5.33, 0.06, -0.78], "O259": [4.99, -0.07, -2.41], "O134": [0.15, -5.0, -2.92], "Al180": [5.36, -1.85, -2.83], "O226": [-5.24, -3.68, -2.53], "O268": [5.07, -1.9, -4.62]}}, "change of HSE06's formation energy in a cell of twice the area, eV": -0.04}, {"charge": "0", "formation_energy_eV": {"HSE06": 1.17, "HISS": 1.05, "r²SCAN": 1.04}, "in_HSE06": {"net_spin_moment_mu_B": 0, "atoms": [{"atom": "O271", "bonds_angstrom": {"O213": 1.446, "Al146": 1.834}, "bond_angles_degrees": [115.8], "iao_charge": -0.43}, {"atom": "Al146", "bonds_angstrom": {"O225": 1.791, "O271": 1.834, "O113": 1.847, "O133": 1.919, "O115": 1.95}, "iao_charge": 1.32, "iao_charge_in_the_clean_stack": 1.35}, {"atom": "O213", "bonds_angstrom": {"O271": 1.446, "Al167": 1.826, "Al189": 1.943, "Al186": 2.005}, "bond_angles_degrees": [84.4, 95.7, 113.7, 117.0, 121.2, 126.3], "iao_charge": -0.44, "iao_charge_in_the_clean_stack": -0.85}], "new_bonds_angstrom": {"Al146–O271": 1.83, "O213–O271": 1.45}, "broken_bonds_angstrom": {"Al146–O213": 2.79}, "largest_move_of_a_host_atom_angstrom": {"within 5 Å": 0.43, "beyond": 0.12}, "included_correction_for_periodic_images_eV": 0.0, "near_atoms_angstrom": {"O271": [0.0, 0.0, 0.0], "O213": [1.06, -0.15, 0.97], "Al146": [0.47, -0.32, -1.74], "Al167": [0.1, 1.06, 1.94], "O115": [-1.28, -1.17, -1.75], "O133": [2.26, 0.29, -1.44], "O220": [0.07, 2.57, 1.02], "O270": [-2.5, -0.84, 0.89], "Al189": [1.5, -1.96, 1.52], "Al186": [2.88, 0.29, 0.26], "O196": [-0.27, -2.47, 1.51], "O122": [-1.3, 2.04, -1.66], "O234": [-1.38, 0.69, 2.72], "Al183": [-1.31, 2.86, -0.08], "O113": [0.91, -2.04, -2.23], "Al157": [-2.83, -1.18, -0.84], "O225": [0.33, 0.71, -3.2]}}, "change of HSE06's formation energy in a cell of twice the area, eV": -0.01, "higher_forms_without_the_electronic_search": {"HSE06": [{"eV_higher": 0.12, "net_spin_moment_mu_B": 0, "new_bonds_angstrom": {"O122–O271": 1.46, "Al146–O271": 1.96, "Al183–O271": 1.89}}], "r²SCAN": [{"eV_higher": 0.08, "net_spin_moment_mu_B": 0, "new_bonds_angstrom": {"O122–O271": 1.5, "Al146–O271": 1.96, "Al183–O271": 1.89}}, {"eV_higher": 0.15, "net_spin_moment_mu_B": 0, "new_bonds_angstrom": {"Al146–O271": 1.81, "Al186–O271": 1.89, "O213–O271": 1.44}, "broken_bonds_angstrom": {"Al146–O213": 2.91, "Al186–O213": 2.71}}, {"eV_higher": 0.25, "net_spin_moment_mu_B": 0, "new_bonds_angstrom": {"O115–O271": 1.5, "Al146–O271": 1.75, "Al157–O230": 2.02}, "broken_bonds_angstrom": {"O115–Al146": 2.47, "Al146–O213": 2.86}}, {"eV_higher": 0.68, "net_spin_moment_mu_B": 2, "new_bonds_angstrom": {"O82–Al176": 2.1, "Al146–O271": 1.83, "Al183–O271": 1.86}, "broken_bonds_angstrom": {"O82–Al149": 2.64, "Al146–O213": 2.67}}, {"eV_higher": 0.71, "net_spin_moment_mu_B": 0, "new_bonds_angstrom": {"Al150–O271": 1.95, "Al167–O271": 1.97, "O270–O271": 1.47}, "broken_bonds_angstrom": {"Al150–O270": 2.31}}, {"eV_higher": 0.89, "net_spin_moment_mu_B": 0, "new_bonds_angstrom": {"Ga14–O271": 2.18, "O115–O271": 1.45, "O134–Al182": 2.07, "Al157–O230": 1.98, "Al157–O271": 1.86}, "broken_bonds_angstrom": {"O115–Al157": 2.63, "Al146–O213": 2.75, "Al180–O230": 2.66}}, {"eV_higher": 0.99, "net_spin_moment_mu_B": 0, "new_bonds_angstrom": {"O98–Al182": 2.08, "O122–Al157": 1.92, "Al146–O271": 1.81, "Al150–O236": 2.12, "Al157–O271": 2.02, "O213–O271": 1.46}, "broken_bonds_angstrom": {"Ga25–O122": 2.69, "O98–Al157": 2.98, "O106–Al179": 2.34, "Al146–O213": 2.92, "Al157–O260": 3.31}}]}}, {"charge": "−1", "formation_energy_eV": {"HSE06": 3.43, "HISS": 3.91, "r²SCAN": 2.16}, "in_HSE06": {"net_spin_moment_mu_B": 1, "atoms": [{"atom": "O271", "bonds_angstrom": {"Al146": 1.827, "Al183": 1.871}, "bond_angles_degrees": [157.6], "iao_charge": -0.56}, {"atom": "Al146", "bonds_angstrom": {"O225": 1.821, "O271": 1.827, "O115": 1.896, "O133": 1.911, "O113": 1.943}, "iao_charge": 1.32, "iao_charge_in_the_clean_stack": 1.35}, {"atom": "O213", "bonds_angstrom": {"Al167": 1.771, "Al189": 1.833, "Al186": 1.886}, "bond_angles_degrees": [96.6, 116.8, 124.2], "iao_charge": -0.87, "iao_charge_in_the_clean_stack": -0.85}], "new_bonds_angstrom": {"Al146–O271": 1.83, "Al183–O271": 1.87}, "broken_bonds_angstrom": {"Al146–O213": 2.67}, "largest_move_of_a_host_atom_angstrom": {"within 5 Å": 0.48, "beyond": 0.19}, "hirshfeld_spins": {"O271": 0.66, "O122": 0.21}, "hyperfine_couplings_MHz": [{"atom": "O271", "isotope": "O-17", "isotropic": -49.7, "principal_values": [-284.4, 67.0, 68.3]}, {"atom": "O122", "isotope": "O-17", "isotropic": -59.8, "principal_values": [-139.2, -20.5, -19.8]}, {"atom": "O213", "isotope": "O-17", "isotropic": -33.6, "principal_values": [-57.4, -21.7, -21.6]}, {"atom": "Al183", "isotope": "Al-27", "isotropic": -23.4, "principal_values": [-25.1, -24.1, -20.9]}], "localised_orbitals": [{"eV": 3.82, "spin": "down", "filling": 0.0, "share_on_the_near_atoms": 0.62, "largest_shares": {"O271": 0.4, "O122": 0.13}}], "included_correction_for_periodic_images_eV": 0.1, "near_atoms_angstrom": {"O271": [-0.41, 1.05, -0.59], "O213": [1.01, -0.2, 0.92], "Al146": [0.37, -0.2, -1.67], "Al167": [0.15, 1.0, 1.91], "O115": [-1.25, -1.19, -1.59], "O133": [2.2, 0.31, -1.45], "Al186": [2.72, 0.27, 0.3], "O270": [-2.52, -0.84, 0.88], "Al189": [1.45, -1.89, 1.5], "O220": [0.04, 2.65, 1.22], "Al183": [-1.2, 2.68, -0.13], "O196": [-0.33, -2.49, 1.53], "O234": [-1.36, 0.64, 2.7], "O113": [0.87, -1.99, -2.23], "Al157": [-2.86, -1.15, -0.84], "O225": [0.23, 0.73, -3.23], "O122": [-1.55, 2.27, -1.93]}}, "change of HSE06's formation energy in a cell of twice the area, eV": -0.01, "higher_forms_without_the_electronic_search": {"r²SCAN": [{"eV_higher": 0.49, "net_spin_moment_mu_B": 1, "new_bonds_angstrom": {"Al146–O271": 1.98, "Al150–O236": 2.22, "Al157–O271": 1.83, "Al183–O271": 1.93}, "broken_bonds_angstrom": {"O98–Al157": 2.98, "Al146–O213": 2.59, "Al157–O260": 3.1}}, {"eV_higher": 0.83, "net_spin_moment_mu_B": 1, "new_bonds_angstrom": {"Al150–O271": 1.79, "Al167–O271": 1.93, "Al183–O271": 1.87}, "broken_bonds_angstrom": {"Al141–O219": 2.59, "Al150–O199": 2.92}}]}}, {"charge": "−2", "formation_energy_eV": {"HSE06": 5.49, "HISS": 6.52, "r²SCAN": 3.59}, "in_HSE06": {"net_spin_moment_mu_B": 0, "atoms": [{"atom": "O271", "bonds_angstrom": {"Al157": 1.773, "Al183": 1.902, "Al146": 1.966, "Al167": 2.176}, "bond_angles_degrees": [89.5, 94.4, 106.6, 116.1, 116.3, 135.3], "iao_charge": -0.87}, {"atom": "Zn44", "bonds_angstrom": {"O74": 1.956, "O193": 2.062, "O264": 2.132, "O83": 2.147}, "bond_angles_degrees": [80.5, 80.8, 106.6, 124.2, 126.2, 139.4], "iao_charge": 1.53, "iao_charge_in_the_clean_stack": 1.52}, {"atom": "O253", "bonds_angstrom": {"Ga18": 1.827, "Ga8": 1.871, "Zn53": 1.969}, "bond_angles_degrees": [98.6, 126.8, 132.8], "iao_charge": -0.91, "iao_charge_in_the_clean_stack": -0.94}, {"atom": "O98", "bonds_angstrom": {"Al174": 1.82, "Al192": 1.822, "Al154": 1.959, "Al182": 2.176}, "bond_angles_degrees": [88.9, 89.5, 93.0, 99.6, 107.7, 158.7], "iao_charge": -0.9, "iao_charge_in_the_clean_stack": -0.9}, {"atom": "Al157", "bonds_angstrom": {"O115": 1.711, "O270": 1.711, "O271": 1.773, "O262": 1.774}, "bond_angles_degrees": [89.2, 106.2, 106.8, 115.5, 118.0, 120.9], "iao_charge": 1.34, "iao_charge_in_the_clean_stack": 1.3}, {"atom": "Al146", "bonds_angstrom": {"O225": 1.832, "O133": 1.882, "O115": 1.915, "O113": 1.947, "O271": 1.966}, "iao_charge": 1.33, "iao_charge_in_the_clean_stack": 1.35}, {"atom": "O213", "bonds_angstrom": {"Al167": 1.774, "Al189": 1.785, "Al186": 1.859}, "bond_angles_degrees": [99.2, 118.8, 128.3], "iao_charge": -0.9, "iao_charge_in_the_clean_stack": -0.85}, {"atom": "O260", "bonds_angstrom": {"Ga14": 1.821, "Al192": 1.845, "Al180": 1.874}, "bond_angles_degrees": [96.6, 119.5, 126.4], "iao_charge": -0.86, "iao_charge_in_the_clean_stack": -0.83}], "new_bonds_angstrom": {"Ga3–O103": 2.19, "Zn44–O264": 2.13, "O98–Al182": 2.18, "Al146–O271": 1.97, "Al157–O271": 1.77, "Al167–O271": 2.18, "Al183–O271": 1.9}, "broken_bonds_angstrom": {"Zn44–O253": 3.08, "O98–Al157": 3.02, "Al146–O213": 2.62, "Al157–O260": 3.21}, "largest_move_of_a_host_atom_angstrom": {"within 5 Å": 1.24, "beyond": 0.63}, "included_correction_for_periodic_images_eV": 0.32, "near_atoms_angstrom": {"O271": [-0.64, 0.87, -0.28], "O213": [1.14, -0.24, 0.95], "Al146": [0.42, -0.16, -1.57], "Al167": [0.15, 0.99, 1.74], "Al157": [-2.1, -0.11, -0.5], "O115": [-1.25, -1.1, -1.6], "O133": [2.23, 0.33, -1.41], "O270": [-2.49, -0.76, 1.04], "Al189": [1.5, -1.9, 1.51], "Al186": [2.83, 0.23, 0.32], "O196": [-0.31, -2.48, 1.48], "O220": [0.11, 2.69, 1.14], "Al183": [-1.22, 2.68, -0.15], "O113": [0.82, -1.99, -2.13], "O234": [-1.28, 0.76, 2.75], "O225": [0.23, 0.77, -3.13], "Al182": [-0.78, -2.81, -1.67], "O122": [-1.62, 2.34, -2.0], "Al174": [-2.06, -2.5, 1.28], "O262": [-3.6, 0.61, -1.12], "O98": [-2.51, -3.09, -0.38], "O260": [-3.83, -1.77, -2.63], "Ga14": [-2.94, -1.08, -4.06], "Al192": [-3.54, -3.41, -1.85], "O264": [-3.45, 0.73, -3.93], "Al154": [-2.01, -4.98, -0.19], "O83": [3.64, 1.62, -3.98], "Ga8": [2.73, 3.08, -4.67], "Al180": [5.3, -1.88, -2.67], "Zn44": [-5.35, 1.34, -4.68], "O193": [-4.17, 2.75, -5.61], "O74": [4.68, 0.4, -6.09], "O253": [3.9, 3.45, -6.08], "Zn53": [3.73, 1.75, -7.06], "Ga18": [4.64, 5.0, -6.7]}}, "change of HSE06's formation energy in a cell of twice the area, eV": -0.13, "higher_forms_without_the_electronic_search": {"HSE06": [{"eV_higher": 0.21, "net_spin_moment_mu_B": 0, "new_bonds_angstrom": {"Ga3–O103": 2.17, "Zn44–O264": 2.16, "Al146–O271": 1.8, "Al167–O271": 1.95, "Al183–O271": 1.82}, "broken_bonds_angstrom": {"Zn44–O253": 3.12, "Al146–O213": 2.67}}], "r²SCAN": [{"eV_higher": 0.17, "net_spin_moment_mu_B": 0, "new_bonds_angstrom": {"Al146–O271": 1.8, "Al167–O271": 1.94, "Al183–O271": 1.83}, "broken_bonds_angstrom": {"Al146–O213": 2.68}}, {"eV_higher": 0.92, "net_spin_moment_mu_B": 0, "new_bonds_angstrom": {"Ga3–O103": 2.26, "Ga34–O135": 2.15, "Al150–O262": 2.05, "Al150–O271": 1.91, "Al157–O196": 1.89, "Al157–O213": 1.89, "Al157–O271": 1.77, "Al167–O271": 1.89, "Al183–O271": 1.91}, "broken_bonds_angstrom": {"Ga32–O135": 2.52, "O79–Al161": 2.31, "O98–Al157": 3.1, "Al146–O213": 3.03, "Al150–O219": 2.8, "Al157–O260": 4.36, "Al157–O262": 3.4}}]}}], "to_add_to_HSE06's_formation_energies_eV": {"with O from amorphous Al₂O₃ that is in equilibrium with the element Al": 5.0}, "HSE06's levels beyond that range, without the electronic search, eV": {"+2/+1": -0.77}, "charges_tried_and_not_held": {"r²SCAN": {"+2": "a hole lay in the stack's own filled states, wholly or in part"}}, "agreement_of_the_functionals": {"formation_energies_of_one_sign": "3 of 4"}, "run_times": ["r²SCAN relaxation in our DFT code, 32 runs (270 to 271 atoms): 85 to 886 s each on 16 vCPUs (AMD EPYC, AMD EPYC 9755, Intel Xeon, Intel Xeon 6975P-C).", "search of the defect's forms with the learned potential PET-MAD, 2 runs (271 atoms): 359 to 419 s each on 16 vCPUs (Intel Xeon).", "r²SCAN single point with a search for lower states in our DFT code, 5 runs (270 to 271 atoms): 137 to 469 s each on 16 vCPUs (AMD EPYC, Intel Xeon).", "r²SCAN rough single points on the proposed forms in our DFT code, 8 runs (271 atoms): 113 to 365 s each on 16 vCPUs (AMD EPYC, Intel Xeon).", "relaxations with a learned potential, and not DFT, 8 runs (271 atoms): 12 to 23 s each on one shared H100.", "HSE06 relaxation in our DFT code, 2 runs (270 to 540 atoms): 25 to 29 s each on one H200.", "HSE06 single point with a search for lower states in our DFT code, 8 runs (270 to 271 atoms): 588 to 9,606 s each on 32 vCPUs (AMD EPYC, Intel Xeon).", "HSE06 relaxation in our DFT code, 2 runs (271 atoms): 536 to 822 s each on 32 vCPUs (AMD EPYC, AMD EPYC 9755).", "HSE06 relaxation in our DFT code, 5 runs (271 atoms): 449 to 2,557 s each on 16 vCPUs (AMD EPYC, Intel Xeon, Intel Xeon Platinum 8259CL).", "HISS single point with a search for lower states in our DFT code, 5 runs (270 to 271 atoms): 559 to 2,146 s each on 32 vCPUs (AMD EPYC, Intel Xeon).", "TASK single point with a search for lower states in our DFT code, 5 runs (270 to 271 atoms): 145 to 580 s each on 16 vCPUs (AMD EPYC, Intel Xeon).", "HSE06 relaxation in our DFT code, 4 runs (541 atoms): 45 to 128 s each on one H100."]}